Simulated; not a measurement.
{"formula": "BiAuS2", "space_group": "R-3m", "property": "orbital make-up of the electronic states", "method": {"name": "r²SCAN+rVV10, with Löwdin's projections of the states", "program": "our DFT code", "known_error": "In our tests on 61 crystals, our DFT code and VASP agreed within 0.05 eV on a centre and 1 point on a share nine times in ten, but another choice of orbitals often changes a share by 10 to 60% of itself, and typically moves a centre by 0.1 eV, or by 0.3 for an early metal's d and 0.7 for a metal's p."}, "notes": ["Our DFT code projects the states on free atoms' orbitals, made orthogonal by Löwdin's method, and our own script averages over energy, so counts and shares are approximate.", "A shell's centre is the mean energy of the middle 80% of its filled states, over all its element's atoms, and its marks are the means around their 10% and 90% points. Its count includes its share of the bonds, so a formally empty shell has one too.", "Energies are from the valence-band top, and states are counted down to −12 eV, or −17 for Bi 6s, Bi 6p and S 3p. A shell may have gaps between its marks, so its centre is a mean and needn't be a level. Weight in a distant band can pull a mark far out, and the centre too.", "The shares of the highest filled and the lowest empty state are means over any states that are degenerate with them. Those within 0.3 eV can differ, since a flatter band nearby can outweigh that state.", "The rest of the states lies in shells that aren't named, such as most elements' outer s, or in no orbital, as between the atoms. Most metals' empty p shells aren't projected on, so their neighbours' counts and shares take in part of that weight.", "These states are calculated without spin–orbit coupling, which would split Au 5d and Bi 6p, and could mix or swap the make-up of the band edges.", "The remaining notes are on the crystal's structure and ground state.", "Without spin–orbit coupling, the gap in r²SCAN+rVV10 of a compound of Pb, Bi or Po can be far wider than the real one, as it is in PbTe and Bi₂Te₃.", "With spin–orbit coupling a gap in r²SCAN+rVV10 is usually too narrow, so it needn't be nearer the real one than the gap without."], "caution": "The crystal's structure or ground state is in some doubt; see the notes after the results.", "values": {"filled_shells": {"Bi 6s": {"electrons_per_atom": 2.0, "centre_eV": -10.14, "lower_mark_eV": -13.9, "upper_mark_eV": -2.4}, "Bi 6p": {"electrons_per_atom": 2.1, "centre_eV": null, "lower_mark_eV": null, "upper_mark_eV": -1.8}, "Au 5d": {"electrons_per_atom": 9.6, "centre_eV": -2.83, "lower_mark_eV": -4.7, "upper_mark_eV": -1.5}, "S 3p": {"electrons_per_atom": 4.7, "centre_eV": -2.96, "lower_mark_eV": -6.0, "upper_mark_eV": -0.7}}, "shares_within_0.3_eV_of_the_valence_band_top_percent": {"S 3p": 68, "Au 5d": 18, "Bi 6s": 10, "Bi 6p": 1, "the rest": 3}, "shares_within_0.3_eV_of_the_conduction_band_bottom_percent": {"Bi 6p": 75, "S 3p": 7, "Au 5d": 1, "the rest": 17}, "shares_of_the_highest_filled_state_percent": {"S 3p": 70, "Au 5d": 17, "Bi 6s": 11, "the rest": 1}, "shares_of_the_lowest_empty_state_percent": {"Bi 6p": 79, "S 3p": 3, "the rest": 18}}, "structure": {"cell": {"a": 4.165, "c": 22.36}, "sites": [["Bi", "3a", 0, 0, 0], ["Au", "3b", 0, 0, 0.5], ["S", "6c", 0, 0, 0.3987]], "relaxed_in": "r²SCAN+rVV10", "starting_structure": "a calculated one from the Alexandria database"}, "ground_state": {"method": "r²SCAN+rVV10", "program": "our DFT code", "energy_above_hull_meV_per_atom": 91, "magnetic_order": "none"}, "notes_on_the_results": {"notes": ["Part of Bi 6p lies far down, among the s bands, which pull its lower mark down to −12.3 eV, and can pull its centre too, which comes out at −4.63 eV, so neither is given as a value.", "The remaining notes are on the crystal's structure and ground state.", "Another structure of this formula, one built by analogy with a form of AgBiS₂, in space group P3_221, lies 36 meV per atom below the crystal."]}, "run_times": {"this_property": ["Our DFT code, r²SCAN+rVV10 single point with density of states (4 atoms, 7×7×7 k-mesh, 16×16×16 k-mesh for the density of states): 10 s on 16 vCPUs (AMD EPYC)."]}}